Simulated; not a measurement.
{"formula": "Ba4Nb4O11", "space_group": "P4/mmm", "property": "optical response and colour of a metal", "method": {"name": "r²SCAN", "program": "dft", "known_error": "In our tests on 21 metals, its reflectance near 633 nm missed the measured one by 4 percentage points in the median, but by 19 to 28 in copper, TiN and AuAl₂, and in an earlier test by 38 in VN."}, "notes": ["The spectrum is that of independent particles, without local fields or spin–orbit coupling. The free electrons' damping isn't calculated, but taken as 0.1 eV. The transitions between bands are smeared by 0.1 eV, and their lifetimes, which would smooth peaks and dips, are left out.", "A reflectance is a flat surface's at normal incidence, and the colour is that of its mirror reflection in daylight. They and ε are means over polarisations. The film is free-standing and has that mean ε, and the sunlight is AM1.5G. The sphere is far smaller than the wavelength, and a value for a range is a mean over photon energy. The dip is the lowest clear local minimum from 390 to 750 nm, and its place is only rough.", "Correlation, which makes the electrons of a narrow d band heavier, is left out, so the real plasma energies are probably lower.", "The lowest plasmon is taken as the first energy at which ε₁ rises through zero with an ε₂ under 2, or under 5 if that zero is sharp. The strongest peak of energy loss can lie far higher."], "values": {"unscreened_plasma_energy_of_free_electrons_eV": 3.63, "least_unscreened_plasma_energy_over_polarisations_eV": 1.85, "polarisation_of_plasmon_and_onset": "across c", "lowest_plasmon_eV": 2.35, "interband_onset_eV": null, "width_of_clear_window_above_plasmon_eV": 1.44, "reflectance_percent": {"450 nm": 16, "550 nm": 29, "633 nm": 46, "650 nm": 51}, "permittivity_at_633_nm": {"ε1": -1.6, "ε2": 1.6}, "dip_in_reflectance": {"wavelength_nm": 490, "reflectance_percent": 12}, "interband_ε2": {"0.5 eV": 16, "0.75 eV": 33, "1 eV": 17, "1.25 eV": 6.9, "1.5 eV": 3.0, "2 eV": 1.3, "3 eV": 1.8, "5 eV": 2.9}, "plasmonic_quality_−ε1/ε2_at_633_nm": 1.0, "colour_CIELAB": {"L*": 61, "a*": 17, "b*": 27, "C*": 32}, "sunlight_absorbed_by_an_opaque_piece_percent": 46, "daylight_through_a_10_nm_film_percent": 81, "width_of_hyperbolic_range_eV": 0.28, "absorption_of_a_small_sphere_in_water_um2_per_um3": {"400 to 700 nm": 30, "700 to 1350 nm": 22}, "mean_interband_ε2_from_800_to_2500_nm": 16}, "structure": {"cell": {"a": 5.786, "c": 8.23}, "sites": [["Ba", "2e", 0, 0.5, 0.5], ["Ba", "2f", 0, 0.5, 0], ["Nb", "2g", 0, 0, 0.2488], ["Nb", "2h", 0.5, 0.5, 0.2469], ["O", "1a", 0, 0, 0], ["O", "1b", 0, 0, 0.5], ["O", "1c", 0.5, 0.5, 0], ["O", "8r", 0.2504, 0.2504, 0.2504]], "relaxed_in": "r²SCAN", "starting_structure": "a calculated one from the Open Quantum Materials Database"}, "ground_state": {"method": "r²SCAN", "program": "dft", "energy_above_hull_meV_per_atom": 83, "magnetic_order": "none"}, "notes_on_the_results": {"notes": ["The free electrons' plasma energy is 3.63 eV (4.3 across c and 1.9 along c). The plasmon is given for light polarised across c, where the crystal conducts best. With the transitions between bands, the lowest plasmon lies at 2.35 eV, where that polarisation's ε₁ rises through zero and ε₂, with the free electrons' part, is 0.72. By axis, the lowest plasmons are: 2.35 eV across c and 1.94 eV (a zero at 0.28 eV is too damped) along c.", "Up to 8 eV, the mean ε₂ of the transitions between bands has local peaks of 33 at 0.8 eV, 3.0 at 2.6 eV and 5.3 at 6.0 eV. For light polarised across c, the ε₂ of the transitions between bands is already over 1 at 0.3 eV, the lowest energy that is looked at, so no onset is given. But it falls under 1 higher up. Counting only energies below 5 eV, it stays there longest from 2.09 eV, and that stretch ends at 3.79 eV. It stays under 1 from the plasmon up to 3.79 eV, which is a clear window of 1.44 eV.", "At 633 nm, by axis, ε is −2.5 + 1.6i across c and 0.23 + 1.6i along c. Depending on the polarisation, it reflects 61% across c and 16% along c, a contrast of 46 points by the unrounded values.", "Between 0.5 and 5 eV, a small sphere of it in water absorbs with its most prominent peak at 1.76 eV, where its cross-section for each volume is 82 μm² per μm³ and ε is −3.1 + 1.8i for the polarisation that absorbs most. The sphere's plasmon needs ε₁ near −3.5 and a small ε₂.", "From 0.35 eV to 0.63 eV the crystal is hyperbolic: ε₁ is negative for one polarisation and positive for another, and in both larger in size than ε₂. The loss matters least at 0.48 eV, where ε is −71 + 32i across c and 36 + 17i along c. Its lower end is set by the positive ε₁, and just beyond it ε is 14 + 16i along c. Its upper end is set by the positive ε₁, and just beyond it ε is 46 + 47i along c."]}, "run_times": {"this_property": ["r²SCAN single point with independent-particle optics (19 atoms, 216 k-points, 125 empty bands): 24 min on 16 vCPUs (AMD EPYC)."]}}